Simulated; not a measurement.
{"material": "amorphous SiO₂/largely crystalline HfO₂ with an oxide layer of 50% Po and 50% Y, at 3.6×10¹⁴ cations/cm²", "family": "thinner and thicker dipole layers between amorphous silica and largely crystalline hafnia", "design": {"dopant": "Y", "codopant": "Po", "share": 50, "cations": 4}, "added_cations_1e14_per_cm2": {"Po": 1.81, "Y": 1.81}, "method": "Learned potentials made this structure. NEP89 quenched the two films, and PET-MAD relaxed them, and then, with every mass set to 25 u, melted the middle of the stack at 5000 K, held it at 3200 K for 4.5 ps, cooled it to 1400 K in 9 ps and then to 100 K, and relaxed it. r²SCAN in our DFT code at 500 eV (PAW, Γ point, dipole correction) then relaxed it for up to 12 steps, towards 0.12 eV/Å. Atoms tagged 0 stayed where the potentials put them, and those tagged 2 moved as one body. The undoped stacks' and crystalline oxides' values were calculated beforehand in our DFT code, with the same PAW files. A threshold shift is the vacuum step of a blank, which is the same stack with a layer of HfO₂, less this stack's. The blank's layer has as many cations as this one. What HSE06 adds to the blank is taken from a blank with eight. No cell was tested for whether bonds still join the silica to the hafnia.", "check_against_measurements": {"summary": "At these doses this method failed its check, on La, Al and Y. With 4 cations their shifts from the blank were 0.165 V off (root mean square), where predicting no shift gives 0.166, and with 12 they were 0.37 V off, against 0.29. From the stack with no layer, which wasn't the check's zero, they were 0.05 and 0.20 V off. At both doses the three came out in the measured order, and differences between them were 0.04 and 0.31 V off, against 0.26 and 0.47 for predicting none. The measured values were interpolated or scaled from other doses. The other elements, and the gap, thickness and energy, are unchecked.", "properties": {}}, "limits": "There is no silicon channel, gate metal or fixed charge, and the layer was put at the interface by hand. The potentials have no explicit long-range electrostatics. PET-MAD's energies favour large dipoles more than r²SCAN's do, so it probably exaggerates differences between layers. The slab's free faces can set its gap. The melt's height is fixed by an assumed volume for each oxide, which the added thickness mostly repeats.", "zero_of_the_shifts": "The blank only adds HfO₂ to HfO₂, which should shift nothing, yet its vacuum step lies 0.21 ± 0.05 V from that of the stack with no layer, for an unknown cause. So the zero of these shifts is unsure by about that much, and those from the blank were mostly more negative than the measured ones.", "cells": 127, "threshold_shift_V": {"mean": -0.517, "standard_error": 0.073}, "added_thickness_angstrom": {"mean": 1.444, "standard_error": 0.022}, "slab_gap_r2SCAN_plus_HSE06_opening_eV": {"mean": 4.13, "standard_error": 0.063}, "energy_per_cation_from_crystalline_oxide_eV": {"mean": -0.1, "standard_error": 0.067}, "single_cells_shifts_V": [-0.81, 0.45, 0.63, 0.3, 0.54, 0.98, -0.32, -0.43, 0.37, -0.79, -0.65, 0.65, -0.05, -0.61, -1.03, -0.87, -1.23, -1.91, -0.53, -3.19, -1.48, -0.15, -1.46, -1.06, -0.62, -0.79, -0.92, -1.31, -2.02, -0.06, -1.12, -0.26, -1.03, -0.51, -1.3, -0.85, 0.02, -1.72, -1.81, -0.19, -0.4, -0.29, -0.56, 0.51, 0.1, -0.22, -0.82, -1.66, -0.15, -1.53, -0.95, 1.05, -0.81, -0.76, -1.44, -2.49, 0.66, -0.05, -0.29, -0.46, -1.08, -0.68, 0.1, 0.4, -1.23, -0.9, -0.68, 0.44, -0.2, -0.22, -0.62, 1.42, -0.39, -0.54, -0.29, -0.99, -1.08, 0.07, -1.0, -1.79, -0.93, 1.16, -0.39, -0.93, -0.13, -0.77, -0.03, -0.06, -2.35, 1.72, 0.08, -0.7, 0.1, -1.37, 1.09, -0.33, -1.6, -0.09, -0.99, 0.48, -1.71, -0.57, -0.41, -0.19, -0.94, -0.22, -2.41, -0.21, -1.24, -0.09, -0.59, -0.68, 0.09, -0.26, 0.56, -1.28, 0.19, 0.4, -0.1, -0.37, -1.18, -1.21, 0.87, 0.34, 0.15, -0.5, -1.07], "report": "Means over 127 cells, each ± its standard error. Learned potentials melted, quenched and relaxed them, and r²SCAN relaxed their middles further.\nLeft out: 1 because the gap was under 0.2 eV.\nThreshold shift from the blank: −0.52 ± 0.07 V. Single cells scatter by 0.83 V, with quartiles of −1.01, −0.51 and −0.05 V.\nThat is a dipole of −0.38 ± 0.05 D for each added cation, counted positive where the hafnia's side is positive.\nFrom the stack with no layer, the shift would be −0.30 ± 0.08 V. At this dose that zero came nearer the measurements, on the three elements that were compared.\nFormal ionic charges on the same atoms, with no electronic screening, would give −3.43 ± 0.38 V from the blank.\nIn 4 of the cells, HSE06 at fixed atoms moves the shift by +0.00 ± 0.02 V. That isn't included.\nNo measured shift was compared for Po.\nMeasured with Y alone, in other stacks: −0.14 V for 0.1 nm of its oxide, and −0.22 V for 0.7 nm (Zheng et al., IEEE Transactions on Electron Devices, 2022).\nPo: effective coordination number 3.5, with Po–O bonds of 2.07 Å. Of its oxygens, 46% also bind Si and 52% Hf. Its depths have a standard deviation of 1.7 Å.\nY: effective coordination number 5.1, with Y–O bonds of 2.25 Å. Of its oxygens, 43% also bind Si and 66% Hf. Its depths have a standard deviation of 1.5 Å.\nAgainst the stack with no layer, Si–O–Si bridges change by −1.7 ± 0.2 a cell, and oxygens on just one Si by +3.6 ± 0.4. Against the blank, whose HfO₂ itself opens about two bridges, they change by −0.2 ± 0.2 and +0.5 ± 0.4.\nThickness added to the stack with no layer: +1.44 ± 0.02 Å. The melt was held 1.45 Å taller, by an assumed 40.0 Å³ for each added cation with its oxygen, so this thickness mostly repeats an input.\nGap of the whole slab: 4.13 ± 0.06 eV, against 5.13 in the blank. It is r²SCAN's mean of 3.11 eV, plus the 1.02 eV that HSE06 adds in 4 of the cells.\nIn r²SCAN the highest filled state lies 94% on O, with 41% in the two unmelted outer layers. In r²SCAN the lowest empty state lies 46% on O, 43% on Po, 7% on Hf, with 5% in the two unmelted outer layers. A state's shares are as our DFT code divides it among the atoms, and another division would give other shares.\nEnergy to take in a cation from PoO₂ (space group 225, relaxed in r²SCAN in VASP) and Y₂O₃ (space group 206, relaxed in r²SCAN in VASP): −0.10 ± 0.07 eV. It includes what the fast quench leaves in the glass.\nThe blank's layer has as many cations as this one. What HSE06 adds to the blank is taken from a blank with eight. No cell was tested for whether bonds still join the silica to the hafnia.\nr²SCAN's root mean square force on the melted atoms was 0.31 eV/Å before it relaxed them. The largest force left in a cell has a median of 0.10 eV/Å, and is at most 7.34.", "run_times": ["melt and quench of 2 cells with the learned potential PET-MAD, 64 runs (155 atoms): 2,011 to 4,575 s each on 4 vCPUs (AMD EPYC, Intel Xeon).", "r²SCAN relaxation in our DFT code, 128 runs (155 atoms): 317 to 1,698 s each on 16 vCPUs (AMD EPYC, Intel Xeon).", "HSE06 single point in our DFT code, 4 runs (155 atoms): 602 to 861 s each on 16 vCPUs (AMD EPYC)."]}